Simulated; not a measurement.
{"formula": "Ti2V2Mo3", "space_group": "C2/m", "property": "electric field gradients and quadrupole couplings", "method": {"name": "r²SCAN", "program": "dft", "known_error": "In our tests on 74 crystals, none a known magnet or with a U, 83 quadrupole couplings lay typically 10% from the measured ones, but small ones can be far off, and in four salts with nearly degenerate d orbitals Fe's Mössbauer splittings were mostly 1.6 to 3 times too large."}, "notes": ["The gradients are for atoms at rest. Vzz is the tensor's principal value of largest size. A coupling is the size of eQVzz/h, for the isotope's tabulated quadrupole moment Q (Stone, IAEA, INDC(NDS)-0833, 2021). A site's number counts its element's sites in the structure's order.", "The gradients are those of the magnetic state, whose order, uneven filling of the orbitals or slight distortion can give a site a gradient or an asymmetry that the structure's symmetry forbids. Where it makes a site's atoms differ, the largest is given. An NQR line leaves out the hyperfine field of that order, which would split it."], "caution": "Some of these results are doubtful; see the notes after them.", "structure": {"cell": {"a": 9.941, "b": 3.133, "c": 6.967, "beta": 98.29}, "sites": [["Ti", "4i", 0.4289, 0, 0.2923], ["V", "4i", 0.1532, 0, 0.4214], ["Mo", "2a", 0, 0, 0], ["Mo", "4i", 0.2896, 0, 0.86]], "relaxed_in": "r²SCAN", "starting_structure": "a calculated one from the Alexandria database"}, "values": {"sites": {"Ti": {"Vzz_1e21_V_per_m2": -1.06, "asymmetry": 0.31, "isotope": "49Ti", "quadrupole_coupling_size_MHz": 6.35, "highest_NQR_line_MHz": 1.35}, "V": {"Vzz_1e21_V_per_m2": -0.96, "asymmetry": 0.99, "isotope": "51V", "quadrupole_coupling_size_MHz": 1.21, "highest_NQR_line_MHz": 0.232}, "Mo1": {"Vzz_1e21_V_per_m2": -4.66, "asymmetry": 0.39, "isotope": "95Mo", "quadrupole_coupling_size_MHz": 2.48, "highest_NQR_line_MHz": 0.723}, "Mo2": {"Vzz_1e21_V_per_m2": 1.79, "asymmetry": 0.84, "isotope": "95Mo", "quadrupole_coupling_size_MHz": 0.953, "highest_NQR_line_MHz": 0.259}}}, "ground_state": {"method": "r²SCAN", "program": "dft", "energy_above_hull_meV_per_atom": 45, "magnetic_order": "antiferromagnetic"}, "notes_on_the_results": {"notes": ["By Löwdin's projections, V's d orbitals hold 3.93 electrons, and dxy + dx²−y² − (dxz + dyz)/2 − dz² is −0.05, with z along the axis of Vzz. These counts move charge from anions to cations, so they compare only between sites with like neighbours, and to about 0.03 electron. A positive imbalance makes Vzz more positive, but uneven p orbitals, which aren't counted, often outweigh it.", "At Ti, Mo1 and Mo2, a coarser mesh of k-points may change the gradient by up to a quarter, or by 0.04 × 10²¹ V/m² where it is small.", "Where the asymmetry is near 1, Vzz's sign and axis say little.", "The remaining notes are on the crystal's structure and ground state.", "Only some starts reach its moments, and DFT often gives such a metal moments that the real one lacks, so this one's may not be real.", "In its magnetic order, a distortion strains the crystal by up to 0.7% and shifts atoms by up to 0.02 Å, which is averaged out in the structure that is given."]}, "run_times": {"this_property": ["r²SCAN single point with electric field gradients, 2 runs (14 atoms, spin-polarised): 52 s (420 k-points) and 2.2 min (960 k-points) on 16 vCPUs (AMD EPYC).", "r²SCAN single point (14 atoms, 480 k-points, spin-polarised): 97 s on 16 vCPUs (AMD EPYC).", "Together these used 75 vCPU-minutes."]}}